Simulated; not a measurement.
{"formula": "RuRhPt4", "space_group": "P4/mmm", "property": "magnetic moments under pressure", "method": {"name": "r²SCAN, from cells of slightly less and more volume with the shape and atoms relaxed, at 0 K", "program": "dft", "known_error": "In our tests of r²SCAN on three strongly magnetic metals, the net moment's fall with pressure was within 12% of the measured one in two of them, but three times too small in YFe₂, and in 29 crystals whose d ln m/d ln V was 1 or more, another meta-GGA found no magnetic order in half, and typically differed by a factor of two in the rest."}, "notes": ["The values leave out spin–orbit coupling.", "The remaining notes are on the crystal's structure and ground state.", "The magnetic orders were compared without spin–orbit coupling, which is strong on Rh, and can change which is lowest.", "r²SCAN can give a metal moments that are too large, or that the real one lacks, and can choose the wrong order."], "caution": "The crystal's structure or ground state is in some doubt; see the notes after the results.", "values": {"log_moment_slope_with_log_volume": 2.74, "hydrostatic_bulk_modulus_GPa": 271}, "structure": {"cell": {"a": 2.743, "c": 11.792}, "sites": [["Ru", "1a", 0, 0, 0], ["Rh", "1d", 0.5, 0.5, 0.5], ["Pt", "2g", 0, 0, 0.3355], ["Pt", "2h", 0.5, 0.5, 0.159]], "relaxed_in": "r²SCAN", "starting_structure": "a calculated one from the Alexandria database"}, "ground_state": {"method": "r²SCAN", "program": "dft", "energy_above_hull_meV_per_atom": 11, "magnetic_order": "antiferromagnetic", "kind_of_order_is_decided_in_this_method": false}, "notes_on_the_results": {"notes": ["With 2% less and more volume (steps of 0.02 in ln V), and the shape and atoms relaxed, in the same magnetic order, the pressure changes by +5.72 and −5.13 GPa, which is a bulk modulus of 271 GPa. Each 1% of volume changes a by 0.32% and c by 0.35%.", "The integral of the spin density's size, which is 0.35 μB per atom, changes by −5.63% when squeezed and by +5.34% when stretched, so d ln m/d ln V is 2.74.", "The remaining notes are on the crystal's structure and ground state.", "The magnetic order is undecided, since the lowest states are too close to rank with confidence."]}, "run_times": {"this_property": ["r²SCAN relaxation in a fixed cell, 7 runs (12 atoms, 676 k-points, spin-polarised): from 34 s (1 step) to 5.0 min (3 steps) on 16 vCPUs (Intel Xeon), summing to 12 min."]}}